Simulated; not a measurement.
{"formula": "C18H30N8NiO10", "space_group": "P-1", "property": "band gap", "method": {"name": "HSE06, without phonons or spin–orbit coupling", "program": "dft", "known_error": "In our tests on 44 magnetic insulators of 3d metals, HSE06 missed the measured gap, mostly an edge of absorption, by 0.7 eV on average, and was usually too wide."}, "notes": ["Excitations within a partly filled d shell can absorb light far below this gap.", "Coordinates of k are in the reciprocal axes of the conventional cell.", "The remaining notes are on the crystal's structure and ground state.", "r²SCAN+rVV10 can choose the wrong magnetic order, or give one to a crystal that really has none."], "caution": "The crystal's structure or ground state is in some doubt; see the notes after the results.", "values": {"band_gap_eV": 3.61, "gap_type": "direct", "valence_top_at": "zone-boundary point k = (0, 0, 0.5)", "conduction_bottom_at": "zone-boundary point k = (0, 0, 0.5)", "least_direct_gap_eV": 3.61}, "structure": {"cell": {"a": 7.709, "b": 8.694, "c": 9.933, "alpha": 66.26, "beta": 70.63, "gamma": 82.04}, "sites": [["Ni", "1a", 0, 0, 0], ["C", "2i", 0.0676, 0.395, 0.1677], ["C", "2i", 0.1032, 0.5309, 0.7888], ["C", "2i", 0.1096, 0.3568, 0.8309], ["C", "2i", 0.2019, 0.6681, 0.0444], ["C", "2i", 0.2057, 0.9694, 0.3929], ["C", "2i", 0.2219, 0.4959, 0.0854], ["C", "2i", 0.2549, 0.3962, 0.4485], ["C", "2i", 0.2684, 0.6323, 0.7087], ["C", "2i", 0.4057, 0.9678, 0.3034], ["O", "2i", 0.1222, 0.2963, 0.524], ["O", "2i", 0.1303, 0.0123, 0.777], ["O", "2i", 0.2493, 0.0353, 0.02], ["O", "2i", 0.4514, 0.8802, 0.2204], ["O", "2i", 0.4823, 0.9472, 0.6872], ["N", "2i", 0.0379, 0.7408, 0.0851], ["N", "2i", 0.2369, 0.5619, 0.4042], ["N", "2i", 0.4283, 0.3308, 0.4093], ["N", "2i", 0.4261, 0.5653, 0.6676], ["H", "2i", 0.0774, 0.2609, 0.1947], ["H", "2i", 0.121, 0.1179, 0.6912], ["H", "2i", 0.108, 0.6113, 0.4321], ["H", "2i", 0.1225, 0.0073, 0.3145], ["H", "2i", 0.1617, 0.8422, 0.4735], ["H", "2i", 0.1781, 0.0527, 0.4552], ["H", "2i", 0.2398, 0.2955, 0.798], ["H", "2i", 0.2651, -0.0137, 0.7514], ["H", "2i", 0.2523, 0.7663, 0.6862], ["H", "2i", 0.2993, 0.957, 0.1016], ["H", "2i", 0.3178, 0.7524, 0.975], ["H", "2i", 0.3558, 0.4418, 0.0487], ["H", "2i", 0.3464, 0.6391, 0.3392], ["H", "2i", 0.3571, 0.0679, 0.9247], ["H", "2i", 0.441, 0.2096, 0.4136]], "relaxed_in": "r²SCAN+rVV10", "starting_structure": "a measured one from the Crystallography Open Database"}, "ground_state": {"method": "r²SCAN+rVV10", "program": "dft", "energy_above_hull_meV_per_atom": 154, "band_gap_eV": 2.61, "magnetic_order": "ferromagnetic", "kind_of_order_is_decided_in_this_method": false}, "notes_on_the_results": {"notes": ["Both edges belong to the majority spin.", "The valence bands are as high at the zone-boundary point k = (0.5, 0, 0.5), to within 0.01 eV.", "The remaining notes are on the crystal's structure and ground state.", "Its volume ends 6% smaller than in the measured structure from which it began. The calculation leaves out thermal and zero-point expansion.", "The magnetic order is undecided, since the lowest states are too close to rank with confidence. The spins lie 7.7 Å or more apart and hardly couple, so they would be paramagnetic at all but the lowest temperatures."]}, "run_times": {"this_property": ["HSE06 single point with band energies (67 atoms, 12 k-points, bands at 4 k-points, spin-polarised): 86 s on 32 vCPUs (Intel Xeon)."]}}